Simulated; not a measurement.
{"formula": "Sc4Sb2AsSe", "space_group": "P2/m", "property": "orbital make-up of the electronic states", "method": {"name": "r²SCAN, with Löwdin's projections of the states", "program": "our DFT code", "known_error": "In our tests on 61 crystals, our DFT code and VASP agreed within 0.05 eV on a centre and 1 point on a share nine times in ten, but another choice of orbitals often changes a share by 10 to 60% of itself, and typically moves a centre by 0.1 eV, or by 0.3 for an early metal's d and 0.7 for a metal's p."}, "notes": ["Our DFT code projects the states on free atoms' orbitals, made orthogonal by Löwdin's method, and our own script averages over energy, so counts and shares are approximate.", "A shell's centre is the mean energy of the middle 80% of its filled states, over all its element's atoms, and its marks are the means around their 10% and 90% points. Its count includes its share of the bonds, so a formally empty shell has one too.", "Energies are from the Fermi level, and states are counted down to −17 eV. A shell may have gaps between its marks, so its centre is a mean and needn't be a level. Weight in a distant band can pull a mark far out, and the centre too.", "Densities of states are of both spins, and are converged to about 5%, except beside narrow peaks and in dips. Those at the Fermi level are averaged over about 0.1 eV, so beside a steep edge they take in its tail.", "The rest of the states lies in shells that aren't named, such as most elements' outer s, or in no orbital, as between the atoms. Most metals' empty p shells aren't projected on, so their neighbours' counts and shares take in part of that weight.", "The d shell of Sc is wide enough to take in part of the neighbours' states, so its weight in the filled states and at the Fermi level can be too high.", "These states are calculated without spin–orbit coupling, which would split Sb 5p and Se 4p."], "structure": {"cell": {"a": 6.924, "b": 3.998, "c": 6.993, "beta": 109.24}, "sites": [["Sc", "2m", 0.2392, 0, 0.732], ["Sc", "2n", 0.249, 0.5, 0.2643], ["Sb", "1a", 0, 0, 0], ["Sb", "1e", 0.5, 0.5, 0], ["As", "1f", 0, 0.5, 0.5], ["Se", "1g", 0.5, 0, 0.5]], "relaxed_in": "r²SCAN", "starting_structure": "a calculated one from the Alexandria database"}, "values": {"filled_shells": {"Sc 3d": {"electrons_per_atom": 1.8, "centre_eV": -2.87, "lower_mark_eV": null, "upper_mark_eV": -0.7}, "Sb 5s": {"electrons_per_atom": 1.6, "centre_eV": -9.78, "lower_mark_eV": -10.4, "upper_mark_eV": -8.4}, "Sb 5p": {"electrons_per_atom": 4.0, "centre_eV": -2.86, "lower_mark_eV": -4.8, "upper_mark_eV": -1.5}, "As 4s": {"electrons_per_atom": 1.6, "centre_eV": -11.48, "lower_mark_eV": -11.8, "upper_mark_eV": -10.3}, "As 4p": {"electrons_per_atom": 4.1, "centre_eV": -3.3, "lower_mark_eV": -4.9, "upper_mark_eV": -2.1}, "Se 4p": {"electrons_per_atom": 4.8, "centre_eV": -4.89, "lower_mark_eV": -5.7, "upper_mark_eV": -3.2}}, "states_at_the_fermi_level_per_eV_per_atom": 0.28, "mean_states_per_eV_per_atom_in_ranges_from_the_fermi_level": {"−1.5 to 0 eV": 0.21, "−0.3 to 0 eV": 0.24, "0 to 0.3 eV": 0.41, "0 to 1.5 eV": 0.87}, "shares_at_the_fermi_level_percent": {"Sc 3d": 82, "Sb 5p": 7, "As 4p": 2, "Se 4p": 2, "the rest": 6}, "states_at_the_fermi_level_per_eV_per_atom_of_its_element": {"Sc 3d": 0.46, "Sb 5s": 0.002, "Sb 5p": 0.081, "As 4s": 0.002, "As 4p": 0.052, "Se 4p": 0.042}}, "ground_state": {"method": "r²SCAN", "program": "our DFT code", "energy_above_hull_meV_per_atom": 27, "magnetic_order": "none"}, "notes_on_the_results": {"notes": ["Part of Sc 3d lies far down, among the s bands, which pull its lower mark down to −7.3 eV, so that isn't given as a value.", "Within 1.5 eV of the Fermi level the density of states, per eV and atom and averaged over about 0.1 eV, is highest (1.92) at the upper end of that range. Within 1.5 eV of the Fermi level it is lowest (0.12) at −0.70 eV."]}, "run_times": {"this_property": ["Our DFT code, r²SCAN single point with density of states (8 atoms, 324 k-points, 1,700-point k-mesh for the density of states): 38 s on 16 vCPUs (AMD EPYC)."]}}